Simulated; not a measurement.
{"formula": "Mo4Cr2Zn3C3", "space_group": "C2/c", "property": "relaxed structure and formation energy", "method": {"name": "r²SCAN", "program": "dft", "known_error": "On magnetic metals in our tests, it missed measured formation enthalpies by 0.08 eV per atom and volumes by 2% on average. Its competing phases and elements may have used any of our builds. Put on one zero, their energies agreed within 0.13 meV per atom in nine of ten, but about one magnetic run in fifty ended in another state."}, "notes": ["A learned potential took the relaxation's first steps, and DFT finished it. No distortion of lower symmetry was looked for, except any that an order of spins or orbitals brings, so the crystal may be unstable against one.", "The hull is built from a list of measured and predicted phases of these elements, in the same method. Most of those were relaxed by a learned potential and then loosely by DFT, which in a few left the potential's cell as it was.", "In our tests the cohesive energies of 22 transition metals missed by 0.4 eV per atom on average, and a compound carries its elements' errors in proportion.", "The states at the Fermi level are averaged over about 0.1 eV.", "A label such as Mo1 counts that element's sites, in the structure's order.", "Our list of phases has no other structure of this formula, so none was compared.", "r²SCAN puts the magnetic metals Cr, Fe and Co too low in energy beside many of their compounds, so one that has been made can seem unstable, most of all where that element is among its competing phases. In our tests, the formation energies of CoSb, Co₂P, Zr₂Co, HfCo₂, FeGe, FeSi and Cr₃Si lay about 0.1 to 0.2 eV per atom above measured ones, but those of Pt's alloys with Cr or Fe (CrPt₃, FePt, FePt₃ and Fe₃Pt) lay about as far below.", "r²SCAN can give a metal moments that are too large, or that the real one lacks, and can choose the wrong order."], "values": {"formation_energy_eV_per_atom": -0.003, "energy_above_hull_meV_per_atom": 125, "cohesive_energy_eV_per_atom": 4.73, "band_gap_eV": 0.0, "states_at_fermi_level_per_eV_per_atom": 0.4, "unenhanced_sommerfeld_coefficient_mJ_per_K2_per_mol_of_atoms": 0.94, "density_g_per_cm3": 7.88, "volume_Å3_per_atom": 12.64, "magnetic_order": "ferromagnetic", "kind_of_order_is_decided_in_this_method": true, "net_moment_μB_per_formula_unit": 3.66, "dimensions_of_bonding": 3, "is_polar": false, "nearest_neighbours_Å": {"Cr–C": 2.01, "Mo–C": 2.08, "Cr–Zn": 2.69}, "neighbours": {"Mo1 and Mo2": "3 C at 2.08 to 2.10 Å, 3 Zn at 2.77 to 2.78 Å, 4 Cr at 2.82 to 3.01 Å and 5 Mo at 2.87 to 3.00 Å", "Cr": "3 C (2 at 2.01 and 1 at 2.02 Å), 3 Zn (1 at 2.69 and 2 at 2.70 Å), 1 Cr at 2.79 Å and 8 Mo at 2.82 to 3.01 Å", "Zn1 and Zn2": "2 Cr at 2.69 to 2.70 Å, 6 Zn (2 at 2.74 and 4 at 3.13 Å) and 4 Mo at 2.77 to 2.78 Å [anticuboctahedron]", "C1": "2 Cr at 2.02 Å and 4 Mo at 2.08 Å [CCr₂Mo₄ octahedron, angles 87 to 93°]", "C2": "2 Cr at 2.01 Å and 4 Mo (2 at 2.08 and 2 at 2.10 Å) [CCr₂Mo₄ octahedron, angles 86 to 95°]"}, "lowest_mixture_of_other_formulas": [{"formula": "CrZn2", "space_group": "P6_3/mmc", "share_of_atoms": 0.375, "formation_energy_eV_per_atom": -0.114, "structure_is_by_analogy": true}, {"formula": "MoC", "space_group": "P-6m2", "share_of_atoms": 0.333, "formation_energy_eV_per_atom": -0.159, "structure_is_from": "the Materials Project"}, {"formula": "Mo2C", "space_group": "Pbcn", "share_of_atoms": 0.25, "formation_energy_eV_per_atom": -0.132, "structure_is_from": "the Materials Project"}, {"formula": "Cr", "share_of_atoms": 0.042}], "energy_above_that_mixture_meV_per_atom": 125}, "structure": {"cell": {"a": 8.979, "b": 5.182, "c": 13.38, "beta": 102.88}, "sites": [["Mo", "8f", 0.1125, 0.0823, 0.0882], ["Mo", "8f", 0.2203, 0.0841, 0.4117], ["Cr", "8f", 0.0572, 0.415, 0.9172], ["Zn", "4e", 0, 0.888, 0.25], ["Zn", "8f", 0.1524, 0.4299, 0.2494], ["C", "4c", 0.25, 0.25, 0], ["C", "8f", 0.0808, 0.2575, 0.4999]], "relaxed_in": "r²SCAN", "before_relaxation": {"source": "a calculated one from the Open Quantum Materials Database", "space_group": "C2/c", "cell": {"a": 8.998, "b": 5.195, "c": 13.412, "beta": 103.03}, "sites": [["Mo", "8f", 0.1133, 0.0808, 0.0893], ["Mo", "8f", 0.2191, 0.0844, 0.4107], ["Cr", "8f", 0.058, 0.4157, 0.9215], ["Zn", "4e", 0, 0.882, 0.25], ["Zn", "8f", 0.1508, 0.4301, 0.2491], ["C", "4c", 0.25, 0.25, 0], ["C", "8f", 0.0802, 0.2589, 0.4999]]}}, "notes_on_the_results": {"notes": ["Through its 3 C, each Mo shares edges with 2 Mo and 1 Cr, and corners with 5 Mo (Mo–C–Mo 91 to 180°) and 4 Cr. Through its 3 C, Cr shares edges with 2 Mo and 1 Cr, and corners with 8 Mo and 1 Cr (Cr–C–Cr 180°). That count leaves out Zn.", "The formation energy is relative to bcc Mo, antiferromagnetic bcc Cr, hcp Zn and graphite."]}, "run_times": {"relaxation_and_ground_state": ["The learned potential PET-OMat, first guess at the structure, which DFT may not use (24 atoms): 13 s on 4 vCPUs (AMD EPYC).", "r²SCAN single point (24 atoms, 36 k-points, spin-polarised): 70 s on 4 vCPUs (Intel Xeon).", "r²SCAN single point, 20 runs: from 11 s (24 atoms, 144 k-points, spin-polarised, light settings) to 2.8 min (48 atoms, 96 k-points, spin-polarised, light settings) on 16 vCPUs, summing to 20 min.", "r²SCAN relaxation, 6 runs: from 28 s (24 atoms, 144 k-points, spin-polarised, 6 steps) to 2.6 min (48 atoms, 72 k-points, spin-polarised, 8 steps) on 16 vCPUs, summing to 8.6 min.", "r²SCAN single point with band energies (24 atoms, 300 k-points, bands at 234 k-points, spin-polarised): 3.3 min on 16 vCPUs (Intel Xeon).", "Together these used 8.6 vCPU-hours."]}}